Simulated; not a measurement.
{"material": "amorphous Hf₅₅Sr₂₉Al₁₆ oxide", "family": "amorphous high-κ oxides", "design": {"base": "Hf", "second": "Sr", "second_percent": 29, "third": "Al", "third_percent": 16, "fourth": null, "fourth_percent": 0, "nitrogen": 0}, "nominal_atomic_percent": {"Al": 6.08, "Hf": 20.91, "O": 61.98, "Sr": 11.03}, "method": "One cell of this glass, which learned potentials quenched from the melt and DFT then relaxed. One cell's values scatter about the glass's. Springs kept the hot anions from pairing. So fast a quench leaves more disorder than a real glass has, and the composition may really crystallise or unmix. VASP then calculated the cells in r²SCAN+rVV10 at one k-point, without spin. A cell counts as relaxed if no force is over 0.15 eV/Å. A learned potential proposes how the ions follow a strain or a field, and directions in which it slides are pinned. That can leave one cell's modulus a fifth too high. The moduli are Voigt's averages, an upper bound. Neighbours are counted within 1.32 times the cation's usual distance to its three nearest anions, and their means are over the cations. The mean bond length averages each kind of bond's median. The formation energy is from the elements' crystals and molecules, whose runs had their own cutoff and k-meshes, with no correction. The electrons' responses are plain r²SCAN's. The spectrum is of independent electrons on a finer mesh, with the empty bands raised by HSE06's shift. Tauc's line is fitted where α is 30,000 to 200,000 per cm, and no gap is given where it ends well below the cells' lowest transitions. The index is at 633 nm, from ε∞ in a finite field, with that spectrum's dispersion.", "check_against_measurements": {"summary": "Against measurements on dense films and bulk glasses of oxides and oxynitrides, this method's mean error, and its root-mean-square error in a change, were: density 1% low and 5% (45 cases); Young's modulus 18% low and 21% (29 cases); index 1% high and 3% (34 cases); dielectric constant κ 3% low and 37% (76 cases); Tauc gap 13% low and 23% (31 cases, and 1 with no value). Over amorphous materials of all sorts, they were 1% high and 2% for 50 bond lengths, and 1% high and 13% for 53 coordination numbers. No formation energy or thermal conductivity was compared.", "properties": {"density": {"bar": "met", "least_change_taken_as_resolved": "12%"}, "Young's modulus": {"bar": "missed, with an error in a change of 21% (23% among films), against a bar of 11% and 64% for predicting no change", "least_change_taken_as_resolved": "26%"}, "refractive index": {"bar": "missed, with an error in a change of 4.1% among films, against a bar of 3.5% and 19% for predicting no change", "least_change_taken_as_resolved": "7%"}, "dielectric constant κ": {"bar": "missed, with an error in a change of 37% (45% among films), against a bar of 15% and 90% for predicting no change", "least_change_taken_as_resolved": "57%"}, "Tauc gap": {"bar": "missed, with an error in a change of 23%, against a bar of 9% and 39% for predicting no change", "least_change_taken_as_resolved": "26%"}, "mean bond length": {"bar": "missed, with an error in a change of 2.7% among films, against a bar of 2% and 22% for predicting no change", "least_change_taken_as_resolved": "4%"}, "mean coordination number": {"bar": "missed, with an error in a change of 13% (15% among films), against a bar of 10% and 69% for predicting no change", "least_change_taken_as_resolved": "17%"}}}, "atoms_in_the_cell": {"Al": 6, "Hf": 21, "O": 62, "Sr": 11}, "density_g_per_cm3": 6.98, "youngs_modulus_gpa": 117.427, "mean_coordination": 6.026, "mean_bond_length_angstrom": 2.202, "formation_energy_ev_per_atom": -3.56, "static_dielectric_constant": 14.218, "refractive_index": 1.909, "tauc_gap_ev": 5.488, "bulk_modulus_gpa": 99.641, "shear_modulus_gpa": 45.04, "electronic_dielectric_constant": 3.548, "hse06_gap_between_levels_at_gamma_ev": 4.985, "failures": [], "structure_from_the_learned_potential": {"cubic_cell_side_angstrom": 11.222, "positions_angstrom": {"Al": [[0.919, 1.849, 6.402], [6.542, 5.082, 3.198], [10.046, 8.494, 9.573], [10.578, 5.82, 7.482], [1.441, 1.517, 0.533], [5.713, 1.676, 3.534]], "Hf": [[9.884, 0.503, 0.545], [4.42, 0.211, 1.198], [6.855, 10.967, 10.401], [5.874, 4.921, 8.725], [4.876, 7.41, 5.582], [5.357, 3.443, 5.888], [0.246, 3.303, 9.322], [1.723, 9.638, 10.44], [1.286, 10.321, 7.28], [9.322, 8.636, 5.915], [7.637, 5.756, 5.877], [10.798, 4.027, 1.589], [9.66, 11.141, 8.53], [10.037, 6.413, 3.494], [0.633, 6.32, 10.795], [4.235, 9.407, 8.234], [1.733, 7.486, 5.696], [7.227, 7.807, 8.507], [3.765, 10.802, 5.032], [2.586, 4.927, 7.608], [7.047, 2.985, 0.781]], "O": [[5.778, 2.922, 7.769], [5.615, 1.989, 1.725], [0.205, 8.316, 10.938], [0.651, 6.991, 4.034], [5.642, 5.424, 6.663], [5.871, 3.563, 3.85], [9.015, 9.089, 8.011], [8.215, 5.359, 3.823], [6.348, 4.961, 1.469], [11.033, 0.594, 7.118], [0.701, 11.17, 0.148], [6.061, 6.573, 9.84], [10.236, 4.176, 7.959], [10.2, 1.659, 9.527], [9.651, 6.366, 6.02], [6.179, 10.119, 0.895], [9.653, 10.891, 2.227], [7.76, 0.482, 8.47], [8.469, 7.847, 10.14], [1.817, 2.466, 10.338], [4.869, 1.555, 5.182], [7.458, 7.83, 6.315], [5.198, 9.341, 5.015], [1.513, 4.181, 1.768], [1.473, 2.986, 7.638], [10.723, 6.912, 8.905], [4.726, 0.086, 3.19], [9.163, 8.185, 3.925], [6.023, 6.339, 4.332], [0.261, 2.223, 4.871], [7.965, 1.242, 0.169], [2.831, 9.154, 6.591], [7.767, 5.8, 8.051], [5.319, 7.945, 7.525], [3.157, 9.839, 0.722], [2.481, 10.78, 8.88], [2.362, 6.6, 0.479], [5.165, 0.77, 10.48], [0.1, 9.772, 8.891], [9.231, 10.347, 10.38], [2.928, 1.502, 1.365], [8.986, 10.487, 5.484], [3.967, 4.499, 9.066], [6.942, 3.842, 10.172], [3.403, 3.886, 6.047], [1.437, 5.099, 9.358], [11.106, 2.031, 1.257], [0.208, 8.907, 6.156], [7.294, 1.067, 3.949], [2.201, 10.093, 4.032], [10.631, 4.528, 10.803], [4.647, 11.025, 7.193], [6.033, 9.399, 9.391], [8.721, 3.468, 1.668], [3.245, 7.281, 4.354], [7.609, 3.73, 6.0], [10.655, 4.464, 3.54], [3.254, 6.618, 6.81], [10.411, 6.221, 1.489], [3.1, 8.403, 9.596], [2.197, 0.618, 6.219], [0.928, 5.782, 6.593]], "Sr": [[8.972, 2.825, 4.219], [11.161, 11.069, 4.115], [3.304, 4.168, 0.289], [2.072, 8.226, 2.445], [7.539, 10.04, 3.083], [4.749, 7.941, 0.052], [8.231, 2.925, 8.273], [6.797, 0.072, 6.217], [8.272, 5.817, 11.167], [1.7, 4.189, 4.186], [3.728, 1.692, 8.548]]}}, "structure_relaxed_by_dft": {"cubic_cell_side_angstrom": 11.175, "positions_angstrom": {"Al": [[0.973, 1.873, 6.335], [6.545, 5.052, 3.152], [9.927, 8.504, 9.651], [10.519, 5.824, 7.523], [1.443, 1.531, 0.546], [5.741, 1.61, 3.511]], "Hf": [[9.862, 0.49, 0.438], [4.403, 0.198, 1.165], [6.849, 10.931, 10.318], [5.851, 4.87, 8.667], [4.865, 7.362, 5.564], [5.345, 3.429, 5.82], [0.222, 3.241, 9.283], [1.695, 9.589, 10.38], [1.31, 10.314, 7.252], [9.307, 8.586, 5.969], [7.609, 5.752, 5.856], [10.737, 4.012, 1.598], [9.576, 11.001, 8.265], [9.994, 6.461, 3.447], [0.606, 6.299, 10.757], [4.208, 9.367, 8.22], [1.74, 7.481, 5.689], [7.163, 7.764, 8.504], [3.759, 10.754, 4.999], [2.554, 4.913, 7.594], [7.01, 2.967, 0.772]], "O": [[5.767, 2.905, 7.694], [5.624, 1.933, 1.724], [0.172, 8.314, 10.937], [0.644, 6.984, 4.028], [5.635, 5.41, 6.614], [5.972, 3.496, 3.809], [8.956, 8.901, 8.052], [8.191, 5.455, 3.793], [6.285, 4.926, 1.43], [11.1, 0.67, 7.137], [0.725, 11.144, 0.115], [6.001, 6.508, 9.799], [10.183, 4.167, 7.941], [10.134, 1.608, 9.441], [9.608, 6.419, 6.068], [6.147, 10.057, 0.859], [9.607, 10.848, 2.153], [7.676, 0.445, 8.435], [8.332, 7.846, 10.213], [1.822, 2.469, 10.295], [4.869, 1.538, 5.128], [7.399, 7.828, 6.246], [5.194, 9.291, 4.983], [1.503, 4.172, 1.768], [1.477, 3.006, 7.593], [10.607, 6.875, 8.98], [4.74, 0.039, 3.158], [9.203, 8.324, 3.964], [5.953, 6.267, 4.278], [0.272, 2.225, 4.81], [7.939, 1.24, 0.15], [2.844, 9.124, 6.55], [7.737, 5.781, 8.026], [5.297, 7.902, 7.5], [3.143, 9.786, 0.695], [2.505, 10.732, 8.85], [2.352, 6.59, 0.488], [5.146, 0.786, 10.424], [0.088, 9.725, 8.817], [9.182, 10.279, 10.25], [2.925, 1.499, 1.384], [9.102, 10.574, 6.089], [3.948, 4.444, 9.018], [6.913, 3.793, 10.106], [3.4, 3.88, 6.007], [1.419, 5.087, 9.332], [11.04, 2.032, 1.229], [0.224, 8.889, 6.145], [7.321, 0.965, 3.956], [2.169, 10.049, 4.012], [10.579, 4.484, 10.77], [4.615, 10.975, 7.143], [5.975, 9.354, 9.359], [8.663, 3.474, 1.695], [3.233, 7.243, 4.333], [7.606, 3.734, 5.962], [10.59, 4.525, 3.545], [3.253, 6.589, 6.781], [10.356, 6.223, 1.462], [3.042, 8.324, 9.528], [2.239, 0.639, 6.156], [0.904, 5.815, 6.628]], "Sr": [[8.95, 2.806, 4.204], [11.114, 11.017, 4.061], [3.306, 4.182, 0.284], [2.067, 8.191, 2.43], [7.467, 9.963, 2.92], [4.712, 7.871, 0.058], [8.201, 2.865, 8.223], [6.74, 0.005, 6.189], [8.251, 5.752, 11.057], [1.685, 4.266, 4.168], [3.722, 1.705, 8.498]]}}, "run_times": ["melt and quench on the learned potential PET-MAD-S 1.6 (with VASP's single points, to correct its pressure), 6 runs (100 atoms): 5,682 to 8,890 s each on 4 vCPUs (AMD EPYC).", "r²SCAN+rVV10 relaxation in VASP, 6 runs (100 atoms): 364 to 1,591 s each on 16 vCPUs (AMD EPYC, Intel Xeon).", "r²SCAN response to a field in VASP, 4 runs (100 atoms): 1,403 to 2,092 s each on 16 vCPUs (AMD EPYC, Intel Xeon).", "r²SCAN+rVV10 force constants in VASP, 4 runs (100 atoms): 575 to 1,259 s each on 16 vCPUs (AMD EPYC, Intel Xeon).", "r²SCAN+rVV10 elastic constants in VASP, 6 runs (100 atoms): 722 to 2,232 s each on 16 vCPUs (AMD EPYC, Intel Xeon).", "HSE06 levels in VASP, 4 runs (100 atoms): 196 to 372 s each on 16 vCPUs (AMD EPYC, Intel Xeon).", "r²SCAN optical spectrum in VASP, 4 runs (100 atoms): 417 to 722 s each on 16 vCPUs (AMD EPYC, Intel Xeon)."]}